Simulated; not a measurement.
{"formula": "Sr2YSbO6", "space_group": "P2_1/c", "property": "point defect", "of": {"defect": "Sr on Y's site"}, "method": {"name": "r²SCAN supercell at one k-point, searched from several starting structures in PBEsol, corrected for its size, and set against HSE06's band edges", "program": "VASP 6.6.1, with our DFT code for the band edges and the permittivity, and pydefect 0.10.1 for the correction", "known_error": "This sort of defect wasn't checked systematically, but donors' levels deeper than 0.1 eV were 0.4 eV from measured ones on average, and anion vacancies' 0.6 eV, and localised holes were up to 0.8 eV too deep; formation energies were 0.5 eV off for Schottky and Frenkel pairs, nearly all in halides, and a like calculation of neutral oxygen vacancies was 0.8 eV off."}, "notes": ["Charges from +3 to −1 were calculated, in a supercell of 80 atoms whose images lie 11.6 Å apart. There, at one mean-value k-point, away from Γ, VASP relaxed 16 defect structures with PBEsol, and then, with r²SCAN, the best at each charge that the defect held. A relaxation stops, often at its first step in the second functional, once it is predicted to gain under 4 meV more in the first or 8 meV in the second, and that gain is counted. One that runs out of steps may have up to 50 meV left. The size correction (after Kumagai and Oba) uses a static permittivity of 15.4 to 17.5 by axis.", "This Sr has no valence electron left to give once the defect's charge is −1, so at +1 the further holes are on the host's atoms. Only the nearest neighbours are listed, so longer bonds may be left out. HSE06 often makes so wide a gap too narrow, by a few tenths of an eV or, in the widest, by over 2 eV, so levels may lie further from one edge or both than is given, and one just inside the true gap may be missed. The edges' error also passes into the formation energies of charged states, and of those with a shallow or localised carrier.", "The remaining notes are on the crystal's structure and ground state.", "The gap in r²SCAN is typically 20 to 30% too narrow, by our tests."], "caution": "Some of these results are doubtful; see the notes after them.", "structure": {"cell": {"a": 5.814, "b": 5.865, "c": 10.07, "beta": 125.03}, "sites": [["Sr", "4e", 0.2583, 0.0328, 0.7505], ["Y", "2a", 0, 0, 0], ["Sb", "2d", 0.5, 0, 0.5], ["O", "4e", 0.1893, 0.0201, 0.2651], ["O", "4e", 0.2683, 0.7008, 0.039], ["O", "4e", 0.3438, 0.228, 0.0414]], "relaxed_in": "r²SCAN", "starting_structure": "a calculated one from the Materials Project"}, "values": {"host_band_gap_eV": 5.77, "stable_charges": [1, 0, -1], "transition_levels": [{"charges": "+1/0", "above_valence_band_eV": null, "below_conduction_band_eV": null}, {"charges": "0/-1", "above_valence_band_eV": 1.16, "below_conduction_band_eV": 4.62, "kind": "hole localised at the defect"}], "formation_energy_with_fermi_level_at_valence_band_top_eV": {"+1": 1.49, "0": 1.56, "-1": 2.72}, "formation_energy_with_fermi_level_in_mid_gap_eV": -0.17, "growth_for_these_energies": {"favours_the_defect": "most", "chemical_potentials_from_elements_at_0_K_eV": {"Sr": -4.85, "Y": -8.52}, "in_equilibrium_with": ["O₂ gas at 1000 K and 1 bar", "solid Sr₆Sb₂O₁₁ (structure by analogy)"]}, "opposite_growth": {"chemical_potentials_from_elements_at_0_K_eV": {"Sr": -3.87, "Y": -5.67}, "in_equilibrium_with": ["elemental Sb", "solid Y₃SbO₇ from the Materials Project", "solid Y₂O₃ from the Materials Project"], "adds_to_formation_energy_eV": 1.87}, "unpaired_electrons": {"+1": 0, "0": 1, "-1": 0}, "capture_of_a_carrier": {"charge_before": 0, "captures": "electron", "zero_phonon_line_eV": 4.62, "relaxation_energy_eV": 1.41, "mean_phonon_energy_meV": 55, "huang_rhys_factor": 25.7, "classical_barrier_to_nonradiative_capture_eV": 1.82, "emission_peak_if_radiative_eV": 3.21, "emission_width_at_300_K_eV": 0.74}}, "ground_state": {"method": "r²SCAN", "program": "our DFT code", "energy_above_hull_meV_per_atom": 0, "magnetic_order": "none"}, "notes_on_the_results": {"notes": ["Aligned by the mean electrostatic potential, HSE06's valence-band top lies 0.80 eV below r²SCAN's, and its conduction-band bottom 0.23 eV above r²SCAN's, whose gap is 4.74 eV with the supercell's settings. These values leave out spin–orbit coupling, which hardly changes the ground state's gap. Unless it is said below, a deep level stays put while those edges move, so its depth changes by that edge's shift.", "The level (+1/0) isn't settled, since if the localised hole comes out too deep, it comes out too near the valence band. The crossing (+1/−1) doesn't depend on that, and lies 0.62 eV above the valence-band top. At the level (0/−1) the hole is localised on a pair of O that were 2.75 Å apart. Its energy is taken from the orbital that it empties, in the distorted cell with that orbital filled, since r²SCAN would spread it out, and moves with the valence-band top from r²SCAN to HSE06.", "At a charge of −1, it has 6 O at 2.36 Å, where Y had 6 O at 2.23 Å. At a charge of +1, it has 6 O at 2.27 to 2.39 Å, where Y had 6 O at 2.23 Å, and one O atom has moved 1.5 Å off its site, and two O have formed a bond of 1.52 Å. At a charge of 0 the defect has the localised hole. It is shared by two O, which close from 2.75 to 2.34 Å and hold 51% and 38% of its orbital.", "At a charge of 0 the defect can capture an electron from the conduction-band bottom, which frees 4.62 eV. The atoms then move, by 3.5 amu^½ Å in mass-weighted distance, and give 1.41 eV to phonons, so the emission peaks at 3.21 eV. Of that relaxation, 0.37 eV is the correction for the cell's size, mostly for the ions' polarisation beyond it. The motion and its forces are only those within the cell. By the forces that set off that motion, the phonons' mean energy is 55 meV, and so the Huang–Rhys factor is 26. That makes the band 0.65 eV wide at half its height in the cold, and 0.74 eV at 300 K. The two states' parabolas cross 1.8 eV up, which is the classical barrier to capture without light. Any error in HSE06's gap passes into these energies. Stiff modes rule the phonons' mean energy, so the Huang–Rhys factor is a lower bound. The electron is taken from its band's edge, though by this method it first traps itself in this crystal, by 0.75 eV, which would lower the zero-phonon line by as much. In our tests in GaN, this method's emission peaks were 0.15 to 0.9 eV too low.", "By this method a hole also traps itself in the perfect crystal, by 0.66 eV, so no more than the rest of its depth binds it to the defect.", "These numbers aren't settled, and are only for information. Counted from the valence-band top, the runs put the level (+1/0) at 0.08 eV.", "O₂ is taken as no richer than at 1000 K and 1 bar, and all else is at 0 K. With the Fermi level less than 3.05 eV below the conduction-band bottom its energy is below zero, so it would form until it had pushed the Fermi level back.", "The remaining notes are on the crystal's structure and ground state.", "Learned potentials relaxed some other structures of this formula and put them higher, and DFT didn't calculate them, so one may still be lower."]}, "run_times": {"this_property": ["Our DFT code, r²SCAN single point (20 atoms, 36 k-points): 12 s on 4 vCPUs (AMD EPYC).", "Our DFT code, HSE06 single point with band energies (20 atoms, 24 k-points, bands at 4 k-points): 97 s on 16 vCPUs (AMD EPYC).", "Our DFT code, r²SCAN single point with band energies (20 atoms, 64 k-points, bands at 4 k-points): 16 s on 4 vCPUs (AMD EPYC).", "Our DFT code, r²SCAN DFPT Γ-point phonons, permittivity and Born charges with their ground state (20 atoms, 36 k-points, further k-points of its own for the field's response): 40 s on 16 vCPUs (AMD EPYC).", "pydefect, finite-size charge corrections, 20 runs: 2 to 3 s each on 4 vCPUs, summing to 54 s.", "Its runs, timed or not, include those on the perfect crystal, and any on an element, but not those behind its hull of competing phases."]}}